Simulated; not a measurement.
{"title": "A matched pair for the selective deposition of Ru: Ru(tmm)(CO)₃, with SiMe₃(NMe₂) as the inhibitor, on O-covered Mo and on SiO₂", "precursor": "Ru(tmm)(CO)₃ [tricarbonyl(trimethylenemethane)ruthenium]", "inhibitor": "SiMe₃(NMe₂) [(dimethylamino)trimethylsilane]", "co-reactant": "H₂ [hydrogen]", "series": ["Selective deposition: Ru(tmm)(CO)₃ [tricarbonyl(trimethylenemethane)ruthenium], after SiMe₃(NMe₂) [(dimethylamino)trimethylsilane], on two surfaces. The first is each member in turn, and the second is amorphous SiO₂ with 4.1 OH per nm²"], "method": "Plane-wave PAW DFT, on periodic slabs. Learned potentials quenched any glass and proposed the poses and paths, and r²SCAN+rVV10 refined the lowest, so it gives the structures, bond lengths and charges. The other functionals' energies are single points on those structures, with hybrids only where the slab has a gap. A lower pose or path may exist, and only a few sorts of first reaction were searched. On a layer those were up to three sorts at what is left of the surface, and one attack on the inhibitor.", "known_errors": "Such calculations failed our test of whether they predict a measured selectivity. A kinetic rule, which we fixed beforehand, turned their energies into a call of growth on one surface, on the other, or with no selectivity. It was right for 22 of 50 published cases (44%), where always saying “no selectivity” is right for 25. Of the 25 selective cases it got 6 and had 3 backwards, and it called 9 of the other 25 selective. Where all the functionals agreed it was right for 19 of 38. On 24 further cases it got 11, as does that same guess. This tests the slabs, the energies and that rule together, and says nothing of any one energy's accuracy. The simpler comparisons of rates that are given here weren't tested themselves, and neither they nor the methods' agreement should be read as a forecast of whether or where a film grows. Each surface is one small, ideal patch, which is taken to stay as it is. A rate is that of the most reactive site that was found, however scarce, so a face with few such sites can seem as reactive as one with many. Steps, grain boundaries, dirt, later reactions, the precursor's decomposition in the gas and the growth of nuclei are left out, so a ratio of first steps' rates isn't a film's selectivity. This method's transition states missed our check against measurements: r²SCAN+rVV10 put 18 of 19, mostly of small molecules on silicon and metals, lower against the gas than experiments do, and was off by 0.38 eV on average (76% of their mean size, or 3.7 decades in a rate at 250 °C), and rev-vdW-DF2 by 0.30 eV (59%). A second check judged r²SCAN+rVV10's mean errors by pass marks that we fixed beforehand. Its measurements are mostly of small molecules, and its desorptions mostly of weakly bound ones, near 200 K. The 55 free-energy barriers to desorption from metals were 22% off, mostly too high, which passes, but is no better than guessing one value for all (rev-vdW-DF2 was 30% off, mostly too low, and misses). Without Au and Ag r²SCAN+rVV10's error is 32%, which would miss. The 31 on bare oxides and graphite were 18% off, which passes (rev-vdW-DF2 was 29% off, and misses). The 20 prefactors of desorption were 1.5 decades off, mostly too high, which only just passes, but is no better than guessing one value for all. The 16 free-energy barriers to a first reaction on metals were 26% off, mostly too low, which misses (rev-vdW-DF2 was 26% off, mostly too low, and misses). The 14 free-energy barriers to a layer's decomposition on metals were 51% off, mostly too high, which misses, and is no better than guessing one value for all (rev-vdW-DF2 was 50% off, and misses). The worst was four times too high, in a perfect layer that left its fragments no free site, and 3 more layers gave no value. The 10 chances that a precursor reacts at a collision were 4.2 decades off, too high in 8, which misses, and is no better than guessing one value for all (rev-vdW-DF2 was 4.0 decades off, too high in 8, and misses). About half of those references are our estimates from the dose that saturates a face, whereas the calculation is for its best site. The 12 chances that H₂ or CH₄ reacts at a collision with a metal were 1.6 decades off, too high in 12, which passes (rev-vdW-DF2 was 1.0 decades off, too high in 10, and passes). The 43 full layers' densities were 27% off, which misses. On metals the outcome was right for 42 of 43 molecules that react on heating, and 18 of 27 that leave whole, which misses. Another 5 of its slowest cases hadn't ended. No rate was checked for a precursor of Mo, Ru or Hf, on a native oxide, or for any precursor on a layer. The SiO₂ slab isn't in its lowest form. The values here count from the slab as it was prepared, unless they say otherwise.", "definitions": "Energies are electronic ones, in eV, with no zero-point term. A binding energy, a top and a reaction energy count from the surface and the molecule apart, and are negative where they lie lower. A reaction's top is its highest saddle, or what stands in for one, and its products may lie higher still. Its barrier is that top above the whole molecule's bound state, as it's given. No barrier was searched between that state and the gas or a path's start, so the desorption barrier is taken as the binding's size. A reaction's values are those of the site where its path was followed, and its product may lie lower at another. A table of the fastest reaction's rates takes each method's own fastest at each temperature. But on a layer each reaction's way in from the gas was followed too, and gives the top where it's the harder step. A layer's loss counts from the intact layer, with any co-reactant apart. It's that of one of the better-held molecules, so a weaker one may go sooner, and the last ones later. A method that has no value for it is given r²SCAN+rVV10's in the fates. Those and the uptakes are a freshly dosed layer's, before any co-reactant. A star marks what is bound to the surface, and ·H a molecule or ligand that has taken up a hydrogen.", "rates": {"about": "Rates are by transition-state theory, from each named method's energies on r²SCAN+rVV10's structures, with a value for each temperature. The spread is the range of the methods' logarithms. rev-vdW-DF2 and optB88-vdW are close kin, so their agreement shows little. Gases are ideal, with their translation, rigid rotation, symmetry number and spin. Calculated vibrations are r²SCAN+rVV10's harmonic ones, of the whole molecule and of the surface's light atoms that it engages. A small imaginary one counts as real, and any under 50 cm⁻¹ is raised to that. Estimated vibrations come from a rule of ours, which turns a gas's rigid motions into soft vibrations and is fitted to calculated ones, so their prefactors are only typical ones. On 919 calculated states, most of them outside that fit, it misses the free energy's thermal part by 12% on average (about 13-fold in a rate at 280 °C), and by far more with bulky ligands, so it's shifted to match a like calculated state where there is one. For a bulky precursor that is bonded or reacting on an insulator's layer, that shift instead comes from fits of ours to how tightly its structure is held, made on about 4,000 calculated states. With each face left out in turn, they miss those states' thermal part by 5% on average (about threefold in a rate at 250 °C). They're less sure in the most crowded states, and at a top that is no saddle. On a conductor's layer the same fits are used, and are less sure, since they were made on insulators. They're corrected there by half of their mean miss on the clean face, for that precursor or else for others. Every site is taken to cover 0.2 nm², to match the calculated one, to ignore its neighbours and to trap each molecule that strikes it while it's empty. Desorption follows from that by detailed balance. “At once” marks a constant over kT/h, about 10¹³ s⁻¹, where this theory fails and no spread is given. A reaction's rate is how fast an unreacted site is converted for good, if that were its only reaction. A product can fall back until its by-product leaves, or until a further step uses it up, which is assumed to take a second. Only the time that a site spends unreacted is counted, so a rate can exceed that step's. A layer's group that leaves as a molecule counts as lost only once it's in the gas. An H atom that splits off an arriving molecule on a metal is assumed not to return. The rate includes the wait for a molecule, so it can't exceed the collisions, and methods that all reach that limit may still differ on the barrier. Tunnelling, other conformers and a weakly bound molecule's free gliding are left out, so the spread isn't the whole error. These are single steps on an ideal face, and not rates of growth.", "celsius": [150, 250, 350], "pressures_Pa": {"precursor": 10, "inhibitor": 100, "co-reactant": 100}}, "surfaces": {"O-covered Mo": {"is": "Mo(110), with half a layer of O in threefold hollows (2×1)", "note": "The pattern of O is borrowed from W(110).", "work_function_eV": {"r²SCAN+rVV10": 5.17}}, "SiO₂": {"is": "amorphous SiO₂ with 4.1 OH per nm²", "note": "This is one patch of 1.5 nm² of one glass, whose sites differ from each other and from other patches'. It has strained small rings, and hollows about 5 Å deep.", "its_form_here": "These are the values of another form of the surface, 0.02 eV below the prepared one in r²SCAN+rVV10, to which it relaxed once a molecule was taken off.", "slab's_band_edges_from_the_vacuum_eV": {"r²SCAN+rVV10": {"highest_filled": -7.92, "lowest_empty": -1.73}, "HSE06-D3(BJ)": {"highest_filled": -8.86, "lowest_empty": -1.55}}}}, "precursor_on_the_clean_surfaces": {"O-covered Mo": {"cell": "1.12 nm², 72 atoms before the gas, 3×3 k-points and 540 eV", "doubts": ["Some of these results are doubtful; see the notes after them."], "whole_molecule": {"held_by": "4 bonds between its C and the face's Mo, 3 bonds between its O and the face's Mo and 1 bond between its Ru and the face's Mo", "shortest_distances_Å": {"its C to the face's Mo": 2.2, "its O to the face's Mo": 2.16, "its Ru to the face's Mo": 3.04}, "its_most_stretched_bond": "C–O, by 14%", "bader_charge_of_the_bound_molecule_e": -1.03, "binding_energy_eV": {"r²SCAN+rVV10": -1.01, "rev-vdW-DF2": -0.69, "optB88-vdW": -0.71, "spread": "0.32 eV (32%)"}, "vibrations": "calculated"}, "fastest_reaction_by_r²SCAN+rVV10_at_250_C": {"equation": "Ru(tmm)(CO)₃ → C₇H₅O₃Ru* + H*, by C–H scission, on the face's metal atoms", "doubts": ["Some of these results are doubtful; see the notes after them."], "sort": "scission of one of its C–H bonds on the face's metal atoms", "lengths_at_its_top_Å": {"C–H, parting": 1.12}, "bader_charge_of_the_gas's_atoms_at_its_end_e": -0.51, "reaction_energy_eV": {"r²SCAN+rVV10": -1.06, "rev-vdW-DF2": -0.73, "optB88-vdW": -0.8, "spread": "0.33 eV (31%)"}, "vibrations": "calculated", "log10_prefactor_per_second_at_250_C": 14.2, "notes_on_the_results": {"doubts": ["By r²SCAN+rVV10 at 250 °C its H could return within a second, so its rate holds only if that H is carried off.", "Its saddle is very loose, or another motion's."]}}, "other_reactions": [{"equation": "Ru(tmm)(CO)₃ → Ru(CO)₃* + tmm*", "doubts": ["Some of these results are doubtful; see the notes after them."], "r²SCAN+rVV10": {"reaction_energy_eV": -1.24}, "notes_on_the_results": {"doubts": ["At 250 °C its product mostly falls back.", "On its path the molecule comes near its periodic image, so the values include that contact.", "Its reaction energy is that of a lower form of the product, to which no way was calculated."]}}, {"equation": "Ru(tmm)(CO)₃ → Ru(tmm)(CO)₂* + CO*", "r²SCAN+rVV10": {"reaction_energy_eV": -1.22}, "notes_on_the_results": {"doubts": ["At 250 °C its product mostly falls back."]}}, {"equation": "Ru(tmm)(CO)₃ → RuC₆H₆O₂* + CO*", "r²SCAN+rVV10": {"reaction_energy_eV": -1.22}, "notes_on_the_results": {"doubts": ["At 250 °C its product mostly falls back."]}}], "notes_on_the_results": {"doubts": ["The lowest pose, at -1.82 eV in r²SCAN+rVV10, has one of the molecule's own bonds open. It isn't taken as the bound molecule, as a reaction's path opens such a bond on its way. That can be easy, and a molecule that settles in that pose is held more firmly, and may face higher barriers, than is given."]}}, "SiO₂": {"cell": "1.45 nm², 101 atoms before the gas, 1×1 k-points and 540 eV", "whole_molecule": {"held_by": "1 hydrogen bond between its O and the face's H", "shortest_distances_Å": {"its O to the face's H": 2.04}, "bader_charge_of_the_bound_molecule_e": 0.04, "binding_energy_eV": {"r²SCAN+rVV10": -0.86, "rev-vdW-DF2": -0.73, "optB88-vdW": -1.06, "HSE06-D3(BJ)": -0.93, "ωB97M-V": -0.89, "spread": "0.33 eV (38%)"}, "vibrations": "calculated", "desorption": {"log10_prefactor_per_second_at_250_C": 17.6, "log10_rate_constant_per_second": {"r²SCAN+rVV10": [8.8, 10.5, 11.6], "rev-vdW-DF2": [10.3, 11.7, 12.7], "optB88-vdW": [6.3, 8.5, 9.9], "HSE06-D3(BJ)": [7.9, 9.8, 11.0], "ωB97M-V": [8.4, 10.2, 11.4], "spread": [4.0, 3.2, 2.8]}}}, "fastest_reaction_by_r²SCAN+rVV10_at_250_C": {"equation": "O–H* + Ru(tmm)(CO)₃ → O–Ru(CO)₃(tmm·H)*", "doubts": ["Some of these results are doubtful; see the notes after them."], "sort": "addition of the face's O–H to its tmm ligand and its Ru", "lengths_at_its_top_Å": {"O–H, parting": 1.51, "H–C, forming": 1.3, "Ru–O, forming": 3.41}, "bader_charge_of_the_gas's_atoms_at_its_end_e": 0.73, "reaction_energy_eV": {"r²SCAN+rVV10": -1.23, "rev-vdW-DF2": -1.05, "optB88-vdW": -1.39, "HSE06-D3(BJ)": -1.19, "ωB97M-V": -1.33, "spread": "0.34 eV (28%)"}, "vibrations": "calculated", "log10_prefactor_per_second_at_250_C": 12.0, "notes_on_the_results": {"doubts": ["By r²SCAN+rVV10 at 250 °C its product mostly falls back, so its rate rests on the assumed further step, and would be higher if that is quicker.", "Its reaction energy is that of a lower form of the product, to which no way was calculated."]}}, "other_reactions": [{"equation": "Ru(tmm)(CO)₃ → Ru(tmm)(CO)₂* + CO", "doubts": ["Some of these results are doubtful; see the notes after them."], "r²SCAN+rVV10": {"reaction_energy_with_the_by_product_in_the_gas_eV": 0.93}, "notes_on_the_results": {"doubts": ["Its saddle is very loose, or another motion's."]}}]}}, "inhibitor_on_the_clean_surfaces": {"O-covered Mo": {"cell": "1.12 nm², 72 atoms before the gas, 3×3 k-points and 540 eV", "whole_molecule": {"held_by": "no bond or hydrogen bond, going by distances", "shortest_distances_Å": {"its N to the face's Mo": 2.72}, "its_most_stretched_bond": "Si–N, by 5%", "bader_charge_of_the_bound_molecule_e": 0.1, "binding_energy_eV": {"r²SCAN+rVV10": -0.93, "rev-vdW-DF2": -0.72, "optB88-vdW": -0.9, "spread": "0.21 eV (23%)"}, "vibrations": "calculated", "desorption": {"log10_prefactor_per_second_at_250_C": 19.1, "log10_rate_constant_per_second": {"r²SCAN+rVV10": [9.4, 11.3, 12.5], "rev-vdW-DF2": [11.9, "at once", "at once"], "optB88-vdW": [9.7, 11.5, 12.7], "spread": [2.5, null, null]}}}, "fastest_reaction_by_r²SCAN+rVV10_at_250_C": {"equation": "SiMe₃(NMe₂) → C₅H₁₄NSi* + H*, by C–H scission, on the face's metal atoms", "doubts": ["Some of these results are doubtful; see the notes after them."], "sort": "scission of one of its C–H bonds on the face's metal atoms", "lengths_at_its_top_Å": {"C–H, parting": 1.98}, "bader_charge_of_the_gas's_atoms_at_its_end_e": 0.09, "vibrations": "calculated", "log10_prefactor_per_second_at_250_C": 14.7, "notes_on_the_results": {"doubts": ["By r²SCAN+rVV10 at 250 °C its H could return within a second, so its rate holds only if that H is carried off.", "Its reaction energy is that of a lower form of the product, to which no way was calculated."]}}, "other_reactions": [{"equation": "SiMe₃(NMe₂) → SiMe₃* + NMe₂*"}]}, "SiO₂": {"cell": "1.45 nm², 101 atoms before the gas, 1×1 k-points and 540 eV", "whole_molecule": {"held_by": "1 hydrogen bond between its N and the face's H", "shortest_distances_Å": {"its N to the face's H": 1.61}, "its_most_stretched_bond": "Si–N, by 3%", "bader_charge_of_the_bound_molecule_e": 0.12, "binding_energy_eV": {"r²SCAN+rVV10": -1.08, "rev-vdW-DF2": -1.06, "optB88-vdW": -1.3, "HSE06-D3(BJ)": -1.18, "ωB97M-V": -1.06, "spread": "0.24 eV (22%)"}, "vibrations": "calculated", "desorption": {"log10_prefactor_per_second_at_250_C": 18.4, "log10_rate_constant_per_second": {"r²SCAN+rVV10": [6.5, 8.8, 10.3], "rev-vdW-DF2": [6.8, 9.0, 10.5], "optB88-vdW": [4.0, 6.7, 8.6], "HSE06-D3(BJ)": [5.4, 7.9, 9.6], "ωB97M-V": [6.9, 9.1, 10.6], "spread": [2.9, 2.4, 2.0]}}}, "fastest_reaction_by_r²SCAN+rVV10_at_250_C": {"equation": "O–H* + SiMe₃(NMe₂) → O–SiMe₃* + HNMe₂", "doubts": ["Some of these results are doubtful; see the notes after them."], "sort": "exchange of its NMe₂ with the face's O–H", "lengths_at_its_top_Å": {"O–H, parting": 2.16, "H–N, forming": 1.02, "Si–O, forming": 1.93}, "reaction_energy_with_the_by_product_in_the_gas_eV": {"r²SCAN+rVV10": -0.99, "rev-vdW-DF2": -0.92, "optB88-vdW": -1.02, "HSE06-D3(BJ)": -1.01, "ωB97M-V": -1.0, "spread": "0.10 eV (10%)"}, "desorption_barrier_of_the_by_product_eV": {"r²SCAN+rVV10": 0.51, "rev-vdW-DF2": 0.47, "optB88-vdW": 0.66, "HSE06-D3(BJ)": 0.54, "ωB97M-V": 0.54, "spread": "0.19 eV (37%)"}, "vibrations": "calculated", "log10_prefactor_per_second_at_250_C": 12.1, "notes_on_the_results": {"doubts": ["An approximate top stands in for its transition state, so its rate is rough.", "Its top is a saddle that a separate search of ours found, and wasn't converged again here."]}}}}, "inhibitor_layers": {"O-covered Mo": {"form": "a layer of SiC₃H₉ and C₂H₆N from SiMe₃(NMe₂), held by Si–O bonds (SiMe₃(NMe₂) → SiC₃H₉* + C₂H₆N*)", "doubts": ["Some of these results are doubtful; see the notes after them."], "molecules_in_the_cell": 2, "molecules_per_nm2": 1.1, "height_Å": 3.8, "bonds_to_the_face_of_its_largest_fragment": {"Si–O": {"for_each_molecule": 1.0, "mean_Å": 1.7}}, "share_of_the_face_hidden_from_above": 0.6, "widest_opening_from_above_Å": 3.1, "widest_opening_with_one_missing_Å": 8.4, "energy_of_adding_the_first_eV": {"r²SCAN+rVV10": -2.2, "rev-vdW-DF2": -1.95, "optB88-vdW": -2.1, "spread": "0.25 eV (11%)"}, "loss_by_heat": {"equation": "C₃H₉Si* → CH₃* + C₂H₆Si*", "doubts": ["Only the scission of one of each molecule's Si–C bonds was searched. Its other bonds may part far sooner.", "Some of these results are doubtful; see the notes after them."], "reaction_energy_eV": {"r²SCAN+rVV10": 0.81, "rev-vdW-DF2": 0.81, "optB88-vdW": 0.94, "spread": "0.13 eV (16%)"}, "vibrations": "estimated", "log10_rate_of_crossing_its_top_per_molecule_per_second": {"r²SCAN+rVV10": [-14.5, -9.1, -5.5], "rev-vdW-DF2": [-8.1, -4.7], "optB88-vdW": [-14.2, -9.0, -5.3]}, "notes_on_the_results": {"doubts": ["Its top has no imaginary vibration among the atoms that were moved, so it's very flat, or needs more of the face to move.", "In C₃H₉Si* → CH₃* + C₂H₆Si* nothing was followed to the gas. Its products lie where the path ended, which may be far above their lowest places. So the molecule may decompose nearly as fast as it crosses that top."]}}, "notes_on_the_results": {"doubts": ["Its first molecule's energy is -2.20 eV in r²SCAN+rVV10, where the separate calculation of its reactions on the clean face gave -1.70, at another site or in another pose or cell."]}}, "SiO₂": {"form": "a layer of SiC₃H₉ from SiMe₃(NMe₂), held by Si–O bonds, in place of some of the face's H (SiMe₃(NMe₂) + H* → SiC₃H₉* + C₂H₇N)", "molecules_in_the_cell": 4, "molecules_per_nm2": 2.8, "height_Å": 3.1, "bonds_to_the_face": {"Si–O": {"for_each_molecule": 1.0, "mean_Å": 1.67}}, "share_of_the_face_hidden_from_above": 0.79, "widest_opening_from_above_Å": 3.2, "widest_opening_with_one_missing_Å": 5.1, "face's_protons_left_in_the_cell": {"O–H": 2}, "energy_of_adding_the_first_eV": {"r²SCAN+rVV10": -1.06, "rev-vdW-DF2": -0.97, "optB88-vdW": -1.11, "HSE06-D3(BJ)": -1.12, "ωB97M-V": -1.06, "spread": "0.15 eV (14%)"}, "loss_by_heat": {"equation": "C₃H₉OSi* + H* → C₃H₁₀OSi", "doubts": ["Some of these results are doubtful; see the notes after them."], "reaction_energy_with_the_by_product_in_the_gas_eV": {"r²SCAN+rVV10": 2.16, "rev-vdW-DF2": 1.95, "optB88-vdW": 2.21, "HSE06-D3(BJ)": 2.31, "ωB97M-V": 2.17, "spread": "0.36 eV (17%)"}, "vibrations": "calculated and estimated", "log10_rate_per_molecule_per_second": {"r²SCAN+rVV10": [-5.6, -1.4, 1.1], "rev-vdW-DF2": [-3.7, -0.4, 1.9], "optB88-vdW": [-6.0, -1.5, 1.2], "HSE06-D3(BJ)": [-2.5, 0.2], "ωB97M-V": [-5.7, -1.7, 0.8]}, "notes_on_the_results": {"doubts": ["Its top has no imaginary vibration among the atoms that were moved, so it's very flat, or needs more of the face to move.", "A path with a saddle 0.28 eV lower was passed over, for its poorer product or its other stages.", "The step C₃H₉OSi* + H* → C₃H₁₀OSi uses up a cell's 2 remaining acidic H, so by itself it can take at most 2 of its 4 molecules, and only thins the layer.", "The layer is crowded, in that its weakest molecule gains 0.4 eV less than a lone one in r²SCAN+rVV10. Any one molecule's loss can relieve that, so a fast loss may only thin the layer."]}}, "loss_by_H₂": {"equation": "C₃H₉Si* + H₂ → C₃H₁₀Si + H*", "doubts": ["Some of these results are doubtful; see the notes after them."], "reaction_energy_with_the_by_product_in_the_gas_eV": {"rev-vdW-DF2": 1.13, "optB88-vdW": 1.4, "HSE06-D3(BJ)": 1.21, "ωB97M-V": 1.29}, "vibrations": "calculated", "log10_rate_per_molecule_per_second": {"rev-vdW-DF2": [-24.9, -19.4, -15.7], "optB88-vdW": [-25.6, -20.0, -16.1], "HSE06-D3(BJ)": [-25.7, -16.2], "ωB97M-V": [-27.4, -21.4]}, "notes_on_the_results": {"doubts": ["The layer is crowded, in that its weakest molecule gains 0.4 eV less than a lone one in r²SCAN+rVV10. Any one molecule's loss can relieve that, so a fast loss may only thin the layer."]}}}}, "precursor_on_a_full_layer": {"O-covered Mo": {"note": "These take the layer as given, though r²SCAN+rVV10 doesn't show it to stay at 350 °C.", "cell": "1.82 nm², with 161 atoms in the slab and its layer, 2×2 k-points and a cutoff of 540 eV", "whole_molecule": {"held_by": "no bond or hydrogen bond, going by distances", "shortest_distances_Å": {"its H to the face's Mo": 2.99}, "height_of_its_Ru_above_the_undisturbed_layer's_highest_heavy_atom_Å": 1.6, "bader_charge_of_the_bound_molecule_e": -0.02, "binding_energy_eV": {"r²SCAN+rVV10": -0.7, "rev-vdW-DF2": -0.55, "optB88-vdW": -0.8, "spread": "0.25 eV (36%)"}, "vibrations": "estimated", "desorption": {"log10_prefactor_per_second_at_250_C": 17.6, "log10_rate_constant_per_second": {"r²SCAN+rVV10": [10.6, 11.9, 12.8], "rev-vdW-DF2": [12.3, "at once", "at once"], "optB88-vdW": [9.4, 11.0, 12.0], "spread": [2.9, null, null]}}}, "reactions": "No attack on the inhibitor was searched, since none of the usual sorts suits it and this precursor. The clean face's reaction Ru(tmm)(CO)₃ → C₇H₅O₃Ru* + H*, by C–H scission, on the face's metal atoms wasn't searched here. The clean face's reaction Ru(tmm)(CO)₃ → Ru(CO)₃* + tmm* wasn't searched here. The products of a reaction in which its Ru–C bond parts didn't keep their bonds as DFT relaxed them. The products of scission of its Ru–CO bond didn't keep their bonds as DFT relaxed them."}, "SiO₂": {"note": "These take the layer as given, though r²SCAN+rVV10 doesn't show it to stay at 350 °C.", "cell": "1.45 nm², with 149 atoms in the slab and its layer, 1×1 k-points and a cutoff of 540 eV", "not_searched": ["No attack on the inhibitor was searched, since none of the usual sorts suits it and this precursor."], "whole_molecule": {"held_by": "no bond or hydrogen bond, going by distances", "shortest_distances_Å": {"its O to the face's Si": 3.42}, "height_of_its_Ru_above_the_undisturbed_layer's_highest_heavy_atom_Å": 1.5, "bader_charge_of_the_bound_molecule_e": -0.02, "binding_energy_eV": {"r²SCAN+rVV10": -0.53, "rev-vdW-DF2": -0.45, "optB88-vdW": -0.72, "HSE06-D3(BJ)": -0.57, "ωB97M-V": -0.59, "spread": "0.27 eV (51%)"}, "vibrations": "estimated", "desorption": {"log10_rate_constant_per_second": {"r²SCAN+rVV10": [12.6, "at once", "at once"], "rev-vdW-DF2": ["at once", "at once", "at once"], "optB88-vdW": [10.3, 11.7, 12.6], "HSE06-D3(BJ)": [12.1, "at once", "at once"], "ωB97M-V": [11.8, 12.9, "at once"]}}}, "other_reactions": [{"equation": "O–H* + Ru(tmm)(CO)₃ → O–Ru(CO)₃(tmm·H)*", "doubts": ["Some of these results are doubtful; see the notes after them."], "r²SCAN+rVV10": {"reaction_energy_eV": 1.49}, "notes_on_the_results": {"doubts": ["At 250 °C its product mostly falls back.", "Its saddle wasn't followed down to the reactants and the products."]}}]}}, "precursor_on_a_layer_with_one_molecule_missing": {"SiO₂": {"note": "These take the layer as given, though r²SCAN+rVV10 doesn't show it to stay at 350 °C.", "cell": "1.45 nm², with 137 atoms in the slab and its layer, 1×1 k-points and a cutoff of 540 eV", "not_searched": ["No attack on the inhibitor was searched, since none of the usual sorts suits it and this precursor."], "whole_molecule": {"held_by": "no bond or hydrogen bond, going by distances", "shortest_distances_Å": {"its H to the face's Si": 3.04}, "height_of_its_Ru_above_the_undisturbed_layer's_highest_heavy_atom_Å": 0.5, "bader_charge_of_the_bound_molecule_e": -0.01, "binding_energy_eV": {"r²SCAN+rVV10": -0.66, "rev-vdW-DF2": -0.52, "optB88-vdW": -0.85, "HSE06-D3(BJ)": -0.64, "ωB97M-V": -0.72, "spread": "0.33 eV (50%)"}, "vibrations": "estimated", "desorption": {"log10_prefactor_per_second_at_250_C": 17.6, "log10_rate_constant_per_second": {"r²SCAN+rVV10": [11.0, 12.3, "at once"], "rev-vdW-DF2": [12.6, "at once", "at once"], "optB88-vdW": [8.8, 10.5, 11.6], "HSE06-D3(BJ)": [12.4, "at once"], "ωB97M-V": [10.4, 11.8, 12.7]}}}, "fastest_reaction_by_r²SCAN+rVV10_at_250_C": {"equation": "O–H* + Ru(tmm)(CO)₃ → O–Ru(CO)₃(tmm·H)*", "doubts": ["Some of these results are doubtful; see the notes after them."], "sort": "addition of the face's O–H to its tmm ligand and its Ru", "lengths_at_its_top_Å": {"O–H, parting": 1.6, "H–C, forming": 1.22, "Ru–O, forming": 3.1}, "reaction_energy_eV": {"rev-vdW-DF2": 0.03, "optB88-vdW": -0.38, "HSE06-D3(BJ)": -0.05, "ωB97M-V": -0.35}, "vibrations": "estimated", "log10_prefactor_per_second_at_250_C": 12.5, "notes_on_the_results": {"doubts": ["By r²SCAN+rVV10 at 250 °C its product mostly falls back, so its rate rests on the assumed further step, and would be higher if that is quicker."]}}, "other_reactions": [{"equation": "Ru(tmm)(CO)₃ → Ru(tmm)(CO)₂* + CO", "r²SCAN+rVV10": {"reaction_energy_with_the_by_product_in_the_gas_eV": 1.1}}]}}, "comparison": {"about": "These are calculated steps on ideal slabs, and no forecast of whether or where a film grows, even where the methods agree. A rule that we built on such steps called 22 of 50 published cases of selective deposition rightly (44%), where always saying “no selectivity” gets 25. What follows comes from the same states as the rates above. The precursor's uptake is how often an empty site gains it for at least a second. Where the bound molecule stays that long, every collision is assumed to count, less any that a calculated saddle before that state turns back. Otherwise it's the collisions times the chance of its likeliest reaction that leaves its central atom there. It has a range where a product can fall back or carry that atom off, or where the whole molecule, if it ignored its neighbours, would fill most sites but leaves within a second, as the further step that uses that state up takes a second or no time. Where r²SCAN+rVV10 has a by-product leave within that second, its calculated exit is the further step, and gives no range. By our own criterion the inhibitor stays where a lone molecule takes the layer's form within 100 s at 100 Pa, and then can't return to the gas within a second. A form that loses an H to a metal, or an acidic one to a bare metallic nitride's N or a metal's adsorbed O (whose hop to the metal is assumed), stays instead unless it's over 0.2 eV uphill in free energy, with that H adsorbed or gone as H₂ at 0.1 Pa, and always where we lack the H's energy. The layer is then taken to be complete, unless heat removes one of its molecules, or takes one over the top of a scission on a metal (other than a β hydrogen's), within a second, which may only thin it, and the precursor then has no rate. Nor has it where a form that wouldn't last crosses such a top, or loses one of two fragments other than H, sooner than it returns to the gas. Otherwise, where no form stays the surface is taken to be clean, though a few molecules may still break there, and where only another form does, whose layer wasn't calculated, the precursor has no rate. A layer is full by our own cut-off on what a further molecule gains, and a missing molecule's site is as it was before the inhibitor came. Further bonds, cross-links and reactions of a molecule's leftover ligands are left out, and only a few sorts of loss were searched. A form that has given off a by-product is assumed not to return, though on a hydroxylated oxide it might, by taking a neighbouring OH's proton.", "the_inhibitor's_fate": {"O-covered Mo": {"note": "These leave out a possible way of decomposing, which wasn't searched.", "r²SCAN+rVV10": ["stays", "stays", "has no known fate (its layer's energies and a lone molecule's disagree)"], "rev-vdW-DF2": ["stays", "stays", "has no known fate (its layer's energies and a lone molecule's disagree)"], "optB88-vdW": ["stays", "stays", "has no known fate (its layer's energies and a lone molecule's disagree)"]}, "SiO₂": {"r²SCAN+rVV10": ["stays", "stays", "is thinned by heat"], "rev-vdW-DF2": ["stays", "stays", "is thinned by heat"], "optB88-vdW": ["stays", "stays", "is thinned by heat"], "HSE06-D3(BJ)": ["stays", "stays", "is thinned by heat"], "ωB97M-V": ["stays", "stays", "is thinned by heat"]}}, "log10_of_the_precursor's_uptake_on_O-covered Mo_over_that_on_SiO₂": {"without the inhibitor": {"r²SCAN+rVV10": ["2.4 to 7.5", "2.3 to 7.3", "1.5 to 8.3"], "rev-vdW-DF2": ["0.4 to 5.0", "0.5 to 5.9", "0.5 to 7.1"], "optB88-vdW": ["-1.9 to 3.2", "-1.4 to 4.4", "-1.1 to 5.8"], "spread": [4.3, 3.7, 2.6]}}, "at_250_C": {"the inhibitor": "By r²SCAN+rVV10, on O-covered Mo the inhibitor stays, and on SiO₂ it stays. On O-covered Mo the layer may decompose far sooner than calculated, by a scission that wasn't searched. On O-covered Mo no rate is given for the layer's loss by H₂. On SiO₂ the inhibitor's own barrier is rough, as its top is no saddle. On SiO₂ heat removes a better-held molecule of the layer in very roughly 10^1 s (C₃H₉OSi* + H* → C₃H₁₀OSi, +2.2 eV), but that uses up the acidic H, and so only thins it. What that leaves can differ from the calculated gap. On SiO₂ one more molecule would still lower the free energy, by about 0.5 eV. On SiO₂ our full layer is denser than most measured trimethylsilyl layers on silica, so a real one may block far less.", "without the inhibitor": "By r²SCAN+rVV10, on O-covered Mo the precursor is taken up by reacting (Ru(tmm)(CO)₃ → C₇H₅O₃Ru* + H*, by C–H scission, on the face's metal atoms), at about 10^-1 s⁻¹, or at about 10^4 s⁻¹ if the product of another path (Ru(tmm)(CO)₃ → Ru(CO)₃* + tmm*), which can fall back, is used up at once. On O-covered Mo that reaction may have an easier way than the one that is given, so the rate may be too low. On O-covered Mo that holds only if the H that it loses doesn't return. On SiO₂ the precursor is taken up by reacting (O–H* + Ru(tmm)(CO)₃ → O–Ru(CO)₃(tmm·H)*), at about 10^-4 s⁻¹. Its calculated uptake is at least tenfold faster on O-covered Mo by r²SCAN+rVV10, but left undecided between the two by rev-vdW-DF2 and optB88-vdW."}}}